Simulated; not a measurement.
{"formula": "MnB4", "space_group": "Pnnm", "property": "pair of antisites", "of": {"defect": "B and Mn on each other's sites", "ends_as": "another defect, in which an exchanged atom lies far from the site that it was given", "charge": 0}, "method": {"name": "r²SCAN supercell, relaxed in a fixed cell", "program": "dft", "known_error": "It wasn't checked against measurement; in our tests larger cells changed it by up to 0.52 eV, and may change it by more where the two atoms aren't neighbours or leave their sites."}, "notes": ["Those differ slightly, which adds to the error of any difference between the runs, and can by itself fail a check.", "Two nearby atoms of unlike elements, from among B and Mn, were exchanged in an antiferromagnetic supercell of 120 atoms that repeats every 9.2 Å, and all atoms were relaxed in the fixed cell.", "An element's sites are numbered in the order in which the structure lists them.", "The remaining notes are on the crystal's structure and ground state.", "r²SCAN can give a metal moments that are too large, or that the real one lacks, and can choose the wrong order."], "structure": {"cell": {"a": 4.594, "b": 5.336, "c": 2.938}, "sites": [["Mn", "2a", 0, 0, 0], ["B", "4g", 0.1666, 0.3691, 0], ["B", "4g", 0.2345, 0.6835, 0]], "relaxed_in": "r²SCAN", "starting_structure": "a calculated one from the Materials Project"}, "values": {"energy_to_exchange_two_nearby_atoms_eV": 4.95}, "ground_state": {"method": "r²SCAN", "program": "dft", "energy_above_hull_meV_per_atom": 0, "magnetic_order": "antiferromagnetic"}, "notes_on_the_results": {"notes": ["The cheapest pair is B2–Mn (2.15 Å), whose exchange takes 4.95 eV.", "The exchanged Mn ends 1.1 Å from the site that it was given, so the energy is that of what the swap turns into, and not of a plain pair of antisites. The distances that shorten by 0.4 Å or more, to under 3.6 Å, are 1 B–Mn from 2.94 to 2.09 Å, 1 B–Mn from 3.05 to 2.14 Å, 1 B–Mn from 2.82 to 2.24 Å, 1 B–Mn from 3.40 to 2.32 Å, 1 B–Mn from 3.48 to 2.91 Å, 1 B–Mn from 3.85 to 3.08 Å and 10 more, which may include new bonds. In all, 1 B and 1 Mn move by 0.8 to 1.1 Å.", "The exchanged atoms' moments: Mn +1.9 μB, against −0.7 on its own site. Each is counted in a sphere whose size follows the atom's shortest bond, so part of a change can come from that. It has a net moment of 4.62 μB.", "A learned potential (PET-OMat) gave DFT its first guesses. It also pushed the atoms around this pair to look for other minima, and the lowest that it reached in that way led DFT to a higher form. Also relaxed: B2–Mn (2.15 Å) from a pushed guess, 0.45 eV higher; B2–Mn (2.00 Å), 0.60 eV higher; B1–Mn (2.11 Å) from a pushed guess, 1.15 eV higher; B1–Mn (2.11 Å) from its first guess, 1.21 eV higher; B1–Mn (2.23 Å), 1.49 eV higher. That comparison is only on the relaxation's coarser k-points.", "The remaining notes are on the crystal's structure and ground state.", "The crystal's relaxation began in space group P2_1/c with 20 atoms in the primitive cell, and ended within 0.03 Å of the higher symmetry of space group Pnnm."]}, "run_times": {"this_property": ["Choice of a supercell: 1 s on 16 vCPUs (Intel Xeon).", "The learned potential PET-OMat, relaxations of a supercell with an antisite pair (120 atoms, 4 defect positions): 1.7 min on 16 vCPUs (AMD EPYC).", "r²SCAN relaxation in a fixed cell, 9 runs (120 atoms, 3×3×3 k-mesh, spin-polarised): from 3.6 min (5 steps) to 10 min (10 steps) on 16 vCPUs (AMD EPYC), summing to 54 min.", "r²SCAN single point, 9 runs (spin-polarised): from 10 s (20 atoms, 162 k-points) to 3.8 min (120 atoms, 3×3×3 k-mesh) on 16 vCPUs (AMD EPYC), summing to 22 min.", "r²SCAN single point (120 atoms, 200 k-points, spin-polarised): 9.4 min on 32 vCPUs (AMD EPYC).", "r²SCAN relaxation in a fixed cell (120 atoms, 3×3×3 k-mesh, spin-polarised, 11 steps): 1.8 h on 16 vCPUs (AMD EPYC).", "Together these used 54 vCPU-hours.", "Its runs, timed or not, include those on the perfect crystal."]}}